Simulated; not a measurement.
{"formula": "BaLaSb2Se6", "space_group": "P2_1/c", "property": "orbital make-up of the electronic states", "method": {"name": "r²SCAN+rVV10, with Löwdin's projections of the states", "program": "our DFT code", "known_error": "In our tests on 61 crystals, our DFT code and VASP agreed within 0.05 eV on a centre and 1 point on a share nine times in ten, but another choice of orbitals often changes a share by 10 to 60% of itself, and typically moves a centre by 0.1 eV, or by 0.3 for an early metal's d and 0.7 for a metal's p."}, "notes": ["Our DFT code projects the states on free atoms' orbitals, made orthogonal by Löwdin's method, and our own script averages over energy, so counts and shares are approximate.", "A shell's centre is the mean energy of the middle 80% of its filled states, over all its element's atoms, and its marks are the means around their 10% and 90% points. Its count includes its share of the bonds, so a formally empty shell has one too.", "Energies are from the valence-band top, and states are counted down to −12 eV, or −17 for Ba 5p, La 5d, Sb 5s, Sb 5p and Se 4p. A shell may have gaps between its marks, so its centre is a mean and needn't be a level. Weight in a distant band can pull a mark far out, and the centre too.", "The shares of the highest filled and the lowest empty state are means over any states that are degenerate with them. Those within 0.3 eV can differ, since a flatter band nearby can outweigh that state.", "The rest of the states lies in shells that aren't named, such as most elements' outer s, or in no orbital, as between the atoms. Most metals' empty p shells aren't projected on, so their neighbours' counts and shares take in part of that weight.", "The empty d shell of Ba is projected on for the shares, and not for the counts.", "The d shells of Ba and La are wide enough to take in part of the neighbours' states, so their weight in the filled states can be too high.", "The f shell of La is empty in the free atom, so its count is mixed in from other states, and its weight in the filled states depends much on the projection.", "These states are calculated without spin–orbit coupling, which would split Ba 5p, Sb 5p and Se 4p.", "The remaining notes are on the crystal's structure and ground state.", "Without spin–orbit coupling, a narrow gap in r²SCAN+rVV10 of a compound of Sb, Te, Hg or Tl can be too wide as well as too narrow."], "values": {"filled_shells": {"Ba 5p": {"electrons_per_atom": 6.0, "centre_eV": -13.24, "lower_mark_eV": -13.9, "upper_mark_eV": -12.5}, "La 5d": {"electrons_per_atom": 1.8, "centre_eV": null, "lower_mark_eV": null, "upper_mark_eV": -1.5}, "La 4f": {"electrons_per_atom": 0.2, "centre_eV": -1.86, "lower_mark_eV": -3.7, "upper_mark_eV": -0.6}, "Sb 5s": {"electrons_per_atom": 1.9, "centre_eV": -8.69, "lower_mark_eV": -13.5, "upper_mark_eV": -1.7}, "Sb 5p": {"electrons_per_atom": 2.5, "centre_eV": null, "lower_mark_eV": null, "upper_mark_eV": -1.8}, "Se 4p": {"electrons_per_atom": 4.6, "centre_eV": -2.71, "lower_mark_eV": -5.2, "upper_mark_eV": -1.1}}, "shares_within_0.3_eV_of_the_valence_band_top_percent": {"Se 4p": 72, "Sb 5s": 9, "Sb 5p": 9, "La 5d": 3, "La 4f": 2, "Ba 5d": 2, "the rest": 3}, "shares_within_0.3_eV_of_the_conduction_band_bottom_percent": {"Sb 5p": 53, "Se 4p": 24, "Ba 5d": 5, "La 5d": 2, "Sb 5s": 1, "La 4f": 1, "the rest": 13}, "shares_of_the_highest_filled_state_percent": {"Se 4p": 71, "Sb 5p": 10, "Sb 5s": 8, "La 5d": 6, "La 4f": 1, "Ba 5d": 1, "the rest": 3}, "shares_of_the_lowest_empty_state_percent": {"Sb 5p": 52, "Se 4p": 24, "Ba 5d": 5, "La 5d": 2, "Sb 5s": 1, "La 4f": 1, "the rest": 15}}, "structure": {"cell": {"a": 4.397, "b": 15.309, "c": 16.874, "beta": 92.68}, "sites": [["Ba", "4e", 0.2378, 0.2101, 0.3273], ["La", "4e", 0.2046, 0.1268, 0.5929], ["Sb", "4e", 0.202, 0.6304, 0.4732], ["Sb", "4e", 0.2303, 0.5263, 0.6967], ["Se", "4e", 0.1692, 0.5337, 0.2055], ["Se", "4e", 0.1943, 0.0875, 0.9104], ["Se", "4e", 0.2465, 0.1715, 0.1281], ["Se", "4e", 0.2686, 0.7086, 0.0226], ["Se", "4e", 0.2797, 0.6734, 0.7791], ["Se", "4e", 0.3269, 0.0137, 0.4418]], "relaxed_in": "r²SCAN+rVV10", "starting_structure": "a calculated one from the Materials Project"}, "ground_state": {"method": "r²SCAN+rVV10", "program": "our DFT code", "energy_above_hull_meV_per_atom": 0, "magnetic_order": "none"}, "notes_on_the_results": {"notes": ["Part of La 5d lies far down, among the s bands, which pull its lower mark down to −12.4 eV, and can pull its centre too, which comes out at −3.74 eV, so neither is given as a value.", "Part of Sb 5p lies far down, among the s bands, which pull its lower mark down to −10.9 eV, and can pull its centre too, which comes out at −4.26 eV, so neither is given as a value.", "The highest energy at which Ba 5p holds most of the states is −12.99 eV, with no empty range between that and the next filled states."]}, "run_times": {"this_property": ["Our DFT code, r²SCAN+rVV10 single point with density of states, 2 runs (40 atoms, 63 k-points, 208-point k-mesh for the density of states): 11 to 12 min each on 16 vCPUs (AMD EPYC).", "Of these, the runs added for the analysis of the shells (methods run: r²SCAN+rVV10) used 3.2 vCPU-hours.", "Of these, the runs added for the analysis of the band edges (methods run: r²SCAN+rVV10) used 2.8 vCPU-hours.", "A calculation may also rest on runs that weren't added for it."]}}